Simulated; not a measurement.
{"step": "SiF2CH3* → SiFCH3* + F*", "face": "hexagonal MoSi₂(10-11)", "about": "Part of a network of reactions for the thermal atomic layer deposition of MoSi2 on itself. The slab was cut from the crystal at rev-vdW-DF2's lattice (a = 4.612, c = 6.600 Å), and is 6.8 Å thick, with its lowest 45% of atoms held and Si outermost. In rev-vdW-DF2 it had the lowest surface energy, by only 0.7%, of 24 endings of 6 low-index faces that aren't polar, each in its smallest cell, at chemical potentials midway between those of the film's equilibria with its two neighbouring solids. In rev-vdW-DF2's tests of this slab with Cl, CO and an adatom, a finer k-mesh than the energies' moved an energy of adsorption by up to 0.02 eV (1.5%), a wider cell (where the site was the same) by 0.02 eV (1.3%), and more held layers by 0.03 eV (2.0%), where the percentages are of those energies' mean size. The solid MoSi2 of a cycle's reactions is the usual form, against which this one's static energy is +0.028 eV an atom in rev-vdW-DF2. The film is taken to be this form of the crystal, though it may grow in another, or be amorphous.", "method": "Plane-wave PAW DFT in our DFT code. rev-vdW-DF2 made the structures and vibrations, from starts that learned potentials proposed, and r²SCAN+rVV10, optB88-vdW and RPBE are single points on those structures. optB88-vdW is close kin to rev-vdW-DF2, so their agreement shows little, and RPBE has no dispersion, so it binds large fragments too weakly. A star marks what is adsorbed. Each fragment is alone in its cell on a clean face, where a film that grows is crowded and rough. Energies are electronic, with no zero-point energy unless they say so. The slab is Mo18Si42, with its lowest 27 atoms held, in a cell of 1.07 nm² by 22.5 Å, with a dipole correction. Its k-mesh is 2×2 shifted for structures and 3×3 for energies, which are extrapolated from a Gaussian smearing of 0.2 eV. Each energy had a search for lower electronic states. rev-vdW-DF2's also tested for a magnet, and the other methods have spin only where it found one. Wavenumbers are with the slab held still, so by the reduced mass the stretch of a bond to one of its atoms is too low, by up to about half where that atom is much the lighter. Reactants and products are each at their lowest found, and apart, from runs that aren't among those timed here. Atoms count as bonded within 1.22 times the sum of their covalent radii plus 0.1 Å, and hollows of different stacking aren't told apart.", "search": "The learned potential PET-MAD began 18 scans and 40 guesses with the bonds half made, and refined the lowest, which it also tried at 24 other places. Another learned potential climbed from 32 copies of the lowest tops. DFT tried 3 of the lowest paths, and a lower one may exist. Moves between sites and conformers are taken to be faster than the step. One calculator jumped between all these structures, which is the likely cause of any warning on its trajectory's energy.", "known_errors": ["Against 15 barriers of small molecules on Ru, Rh, Ir and NiAl, derived from measurements (three are those of functionals that match molecular beams, one of them RPBE), the mean absolute error was 0.41 eV (46% of the mean size) in rev-vdW-DF2, 0.50 (55%) in r²SCAN+rVV10, 0.35 (39%) in optB88-vdW and 0.16 (18%) in RPBE. On average rev-vdW-DF2 put the 7 from the gas 0.56 eV (77%) too low, the 5 splittings on the surface 0.29 eV (31%) too low and the 3 recombinations 0.28 eV (22%) too high. In rev-vdW-DF2, 29 differences between them of over 0.2 eV (0.87 on average) were 58% off, and 86% had the right sign. So rev-vdW-DF2 missed our pass mark (0.2 eV and 25%, with differences under 50% off and 85% right in sign). RPBE met it. Trends between faces are barely tested. No measured case had a halogen, a precursor or a large ligand, or was on Mo or a silicide.", "A random 162 steps were searched again on PET-MAD alone, about three times as hard and from another seed. In rev-vdW-DF2 its top was over 0.1 eV lower (about 14% of a typical barrier) in 24, and that much higher in 11. Only 10 of the lower ones were converged saddles that lead to the products, and those were at most 0.5 eV lower.", "As a test of the program alone, VASP made r²SCAN+rVV10 single points on the same structures for 1099 steps of smaller fragments without spin. Its barriers differed from our DFT code's by a mean 0.004 eV (0.6% of their mean size), and by at most 0.03."], "outcome": "In DFT a rough band between a minimum of the reactants and one of the products showed no saddle above both, so the top is the highest minimum on it.", "top_above_the_reactants_eV": {"rev-vdW-DF2": -0.04, "r²SCAN+rVV10": -0.01, "optB88-vdW": 0.0, "RPBE": 0.2, "range": "0.24 eV, of values near zero (0.04 eV without RPBE)"}, "reaction_energy_eV": {"rev-vdW-DF2": -0.2, "r²SCAN+rVV10": -0.2, "optB88-vdW": -0.17, "RPBE": 0.01, "range": "0.21 eV, 145% of their mean size (0.03 eV without RPBE)", "signs": "too near zero to tell"}, "rates": {"about": "By transition-state theory, at kT/h over the highest in free energy of the top and the two sides, with no tunnelling, diffusion or count of equivalent paths. Where two fragments meet, a constant is per site, and is to be multiplied by both coverages. The adsorbate's atoms vibrate harmonically on a rigid slab, with imaginary modes and those under 50 cm⁻¹ raised to that, which understates the entropy of what is loosely bound.", "°C": [200, 300, 400], "forward": {"rev-vdW-DF2_zero_point_change_to_the_top_eV": -0.02, "rev-vdW-DF2_prefactor_over_the_top_at_300_°C_per_s": "9.5e+12", "log10_rate_constant_per_s": {"rev-vdW-DF2": [13.0, 13.1, 13.1], "r²SCAN+rVV10": [13.0, 13.1, 13.1], "optB88-vdW": [13.0, 13.1, 13.1], "RPBE": [10.9, 11.4, 11.7], "range": [2.1, 1.7, 1.4], "range_without_RPBE": [0.0, 0.0, 0.0]}}, "backward": {"rev-vdW-DF2_zero_point_change_to_the_top_eV": 0.01, "rev-vdW-DF2_prefactor_over_the_top_at_300_°C_per_s": "2.3e+13", "log10_rate_constant_per_s": {"rev-vdW-DF2": [11.0, 11.4, 11.8], "r²SCAN+rVV10": [10.9, 11.4, 11.8], "optB88-vdW": [11.3, 11.7, 12.0], "RPBE": [11.2, 11.6, 12.0], "range": [0.4, 0.3, 0.2], "range_without_RPBE": [0.4, 0.3, 0.2]}}}, "in_rev-vdW-DF2": {"apart": {"SiF2CH3*": "Si to 1 Si", "SiFCH3*": "Si to 1 Mo and 1 Si", "F*": "F to 1 Si"}, "along_the_path": {"before": {"eV_against_the_top_on_the_structures_mesh": 0.0, "parting_Si5–F6_Å": 1.71, "bonded": "Si to 1 Mo and 1 Si"}, "top": {"eV_against_the_top_on_the_structures_mesh": 0.0, "parting_Si5–F6_Å": 1.71, "bonded": "Si to 1 Mo and 1 Si"}, "after": {"eV_against_the_top_on_the_structures_mesh": -0.29, "parting_Si5–F6_Å": 3.11, "bonded": "Si to 1 Mo and 1 Si; F to 1 Si"}}, "at_the_top": {"bonds_to_the_slab_Å": {"Si5–Mo(s)": [2.58], "Si5–Si(s)": [2.88]}, "own_bonds_Å": {"C1–H2": 1.1, "C1–H3": 1.1, "C1–H4": 1.1, "C1–Si5": 1.87, "Si5–F6": 1.71, "Si5–F7": 1.64}, "bader_charge_e": -0.3, "bader_charges_e": {"C1": -0.72, "H2": 0.03, "H3": 0.02, "H4": 0.02, "Si5": 2.1, "F6": -0.87, "F7": -0.88}, "work_function_eV": {"clean": 5.07, "with_it": 5.06}, "d_band_centre_of_the_bonded_atoms_when_clean_eV": -0.1, "largest_move_of_a_slab_atom_Å": 0.11, "wavenumbers_cm-1": "12 58 75 95 143 162 175 234 294 357 592 690 745 767 791 1235 1391 1401 2944 3025 3030", "structure_Å": "C1 0.00 0.00 2.78; H2 0.36 -0.44 3.72; H3 -1.10 -0.05 2.77; H4 0.30 1.06 2.75; Si5 0.71 -0.97 1.35; F6 2.39 -0.86 1.62; F7 0.55 -2.53 1.81; Mo(s) 0.35 -0.42 -1.14; Si(s) 2.80 -1.11 -0.63"}}, "notes": ["Another path has a saddle in rev-vdW-DF2, at +0.37 eV from this top.", "In rev-vdW-DF2 the top lies below the reactants or the products, so the barrier is only the rise to the higher of those."], "run_times": ["a search for a fragment's poses with the learned potential PET-MAD (67 atoms): 493 s on 16 vCPUs (AMD EPYC).", "a search for a step's saddles with the learned potential PET-MAD (67 atoms): 448 s on 16 vCPUs (Intel Xeon).", "rev-vdW-DF2 search for a saddle and its ends in our DFT code, with the learned potential PET-MAD choosing the steps (67 atoms): 1,357 s on 16 vCPUs (Intel Xeon).", "rev-vdW-DF2 relaxation of a slab in our DFT code (60 atoms): 35 s on 16 vCPUs (Intel Xeon).", "rev-vdW-DF2 single point on a slab in our DFT code, with a search for lower electronic states, 3 runs (60 to 67 atoms): 17 to 205 s each on 16 vCPUs (AMD EPYC, Intel Xeon).", "r²SCAN+rVV10 single point on a slab in our DFT code, with a search for lower electronic states, 2 runs (60 to 67 atoms): 61 to 68 s each on 16 vCPUs (AMD EPYC).", "optB88-vdW single point on a slab in our DFT code, with a search for lower electronic states, 2 runs (60 to 67 atoms): 61 to 101 s each on 16 vCPUs (Intel Xeon).", "RPBE single point on a slab in our DFT code, with a search for lower electronic states, 2 runs (60 to 67 atoms): 34 to 79 s each on 16 vCPUs (Intel Xeon).", "searches for saddles and their ends with a learned potential, and not DFT (67 atoms): 23 s on one shared H100.", "rev-vdW-DF2 force constants of an adsorbate by finite differences in our DFT code, 2 runs (67 atoms): 221 to 433 s each on 16 vCPUs (AMD EPYC, Intel Xeon)."]}